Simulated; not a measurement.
{"formula": "YPd3Au4", "space_group": "I4/mmm", "property": "orbital make-up of the electronic states", "method": {"name": "r²SCAN, with Löwdin's projections of the states", "program": "our DFT code", "known_error": "In our tests on 61 crystals, our DFT code and VASP agreed within 0.05 eV on a centre and 1 point on a share nine times in ten, but another choice of orbitals often changes a share by 10 to 60% of itself, and typically moves a centre by 0.1 eV, or by 0.3 for an early metal's d and 0.7 for a metal's p."}, "notes": ["Our DFT code projects the states on free atoms' orbitals, made orthogonal by Löwdin's method, and our own script averages over energy, so counts and shares are approximate.", "A shell's centre is the mean energy of the middle 80% of its filled states, over all its element's atoms, and its marks are the means around their 10% and 90% points. Its count includes its share of the bonds, so a formally empty shell has one too.", "Energies are from the Fermi level, and states are counted down to −12 eV, or −17 for Y 4d. A shell may have gaps between its marks, so its centre is a mean and needn't be a level. Weight in a distant band can pull a mark far out, and the centre too.", "Densities of states are of both spins, and are converged to about 5%, except beside narrow peaks and in dips. Those at the Fermi level are averaged over about 0.1 eV, so beside a steep edge they take in its tail.", "The rest of the states lies in shells that aren't named, such as most elements' outer s, or in no orbital, as between the atoms. Most metals' empty p shells aren't projected on, so their neighbours' counts and shares take in part of that weight.", "The d shell of Y is wide enough to take in part of the neighbours' states, so its weight in the filled states and at the Fermi level can be too high.", "These states are calculated without spin–orbit coupling, which would split Au 5d."], "values": {"filled_shells": {"Y 4d": {"electrons_per_atom": 2.0, "centre_eV": -3.77, "lower_mark_eV": -6.1, "upper_mark_eV": -0.8}, "Pd 4d": {"electrons_per_atom": 9.4, "centre_eV": -2.44, "lower_mark_eV": -5.0, "upper_mark_eV": -0.9}, "Au 5d": {"electrons_per_atom": 9.7, "centre_eV": -4.56, "lower_mark_eV": -5.9, "upper_mark_eV": -2.3}}, "states_at_the_fermi_level_per_eV_per_atom": 0.5, "mean_states_per_eV_per_atom_in_ranges_from_the_fermi_level": {"−1.5 to 0 eV": 0.9, "−0.3 to 0 eV": 0.58, "0 to 0.3 eV": 0.4, "0 to 1.5 eV": 0.35}, "shares_at_the_fermi_level_percent": {"Pd 4d": 33, "Au 5d": 15, "Y 4d": 14, "the rest": 39}, "states_at_the_fermi_level_per_eV_per_atom_of_its_element": {"Y 4d": 0.54, "Pd 4d": 0.43, "Au 5d": 0.15}}, "structure": {"cell": {"a": 4.137, "c": 16.309}, "sites": [["Y", "2a", 0, 0, 0], ["Pd", "2b", 0, 0, 0.5], ["Pd", "4e", 0, 0, 0.2532], ["Au", "8g", 0, 0.5, 0.1309]], "relaxed_in": "r²SCAN", "starting_structure": "a calculated one from the Alexandria database"}, "ground_state": {"method": "r²SCAN", "program": "our DFT code", "energy_above_hull_meV_per_atom": 52, "magnetic_order": "none"}, "notes_on_the_results": {"notes": ["Within 1.5 eV of the Fermi level the density of states, per eV and atom and averaged over about 0.1 eV, is highest (1.57) at −1.00 eV. Within 1.5 eV of the Fermi level it is lowest (0.25) at +1.15 eV.", "The remaining notes are on the crystal's structure and ground state.", "Another structure of this formula, one from Alexandria in space group Immm, lies 34 meV per atom below the crystal."]}, "run_times": {"this_property": ["Our DFT code, r²SCAN single point with density of states (8 atoms, 9×9×9 k-mesh, 16×16×16 k-mesh for the density of states): 28 s on 16 vCPUs (Intel Xeon)."]}}